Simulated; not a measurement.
{"formula": "ScGa", "space_group": "P4/mmm", "property": "plasma frequency and Fermi velocity", "method": {"name": "r²SCAN", "program": "The DFT code and BoltzTraP2 26.3.1", "known_error": "In our tests on 28 metals, its plasma frequencies missed the measured ones by 13% in the median and were mostly too high, most of all in the magnets Fe and FeSn, at 1.7 and 2.6 times the measured."}, "notes": ["BoltzTraP2 interpolated the bands from 594 irreducible k-points. The sums over the Fermi surface are at 300 K, without spin–orbit coupling. The plasma frequency is Drude's, unscreened. All electrons are taken to have one mean free path λ, which isn't calculated. Correlations that make electrons heavier are left out.", "These are the figures of the magnetic order that is given, and can change much with that order."], "caution": "The crystal's structure or ground state is in some doubt; see the notes after the results.", "structure": {"cell": {"a": 3.082, "c": 3.913}, "sites": [["Sc", "1a", 0, 0, 0], ["Ga", "1d", 0.5, 0.5, 0.5]], "relaxed_in": "r²SCAN", "starting_structure": "a guess, made by putting other elements into another crystal's structure, and relaxing or resizing it with learned potentials"}, "values": {"plasma_frequency_eV": 4.13, "rms_fermi_velocity_1e5_m_per_s": 4.74, "resistivity_times_mean_free_path_1e-16_ohm_m2": 15.9, "lowest_plasma_frequency_eV": 3.56, "highest_plasma_frequency_eV": 4.38, "resistivity_times_mean_free_path_along_best_axis_1e-16_ohm_m2": 15.1, "resistivity_times_mean_free_path_along_worst_axis_1e-16_ohm_m2": 18.1}, "ground_state": {"method": "r²SCAN", "program": "dft", "energy_above_hull_meV_per_atom": 48, "magnetic_order": "antiferromagnetic"}, "notes_on_the_results": {"notes": ["The plasma frequency is 4.38 eV in the ab plane and 3.56 along c, with a root mean square of 4.13. On their own k-mesh, these sums have 0.54 states per eV and atom at the Fermi level.", "The resistivity times λ is 15.1 × 10⁻¹⁶ Ω m² in the ab plane and 18.1 along c, with a harmonic mean of 15.9.", "The remaining notes are on the crystal's structure and ground state.", "The crystal lies 48 meV per atom above another structure of this formula, a measured one (COD 2310243) in space group Cmcm.", "DFT often gives a metal weak moments that the real one lacks, so this one's may not be real."]}, "run_times": {"this_property": ["r²SCAN single point with band energies, 5 runs (4 atoms, 2,700 k-points, spin-polarised): from 11 s (bands at 105 k-points) to 20 s (bands at 594 k-points) on 16 vCPUs (Intel Xeon), summing to 74 s.", "BoltzTraP2, band interpolation and Boltzmann transport, 3 runs (4 atoms, 10 bands): from 12 s (252 irreducible k-points) to 16 s (594 irreducible k-points) on 4 vCPUs (AMD EPYC), summing to 41 s.", "Together these used 22 vCPU-minutes."]}}